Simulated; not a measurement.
{"formula": "LaCe2Ge", "space_group": "P2_1/m", "property": "relaxed structure and formation energy", "method": {"name": "r²SCAN", "program": "dft", "known_error": "On alloys and other crystals with few anions or none in our tests, it missed measured formation enthalpies by 0.05 eV per atom and volumes by 1.5% on average. Its competing phases and elements may have used any of our builds. Put on one zero, their energies agreed within 0.13 meV per atom in nine of ten, but about one magnetic run in fifty ended in another state."}, "notes": ["A learned potential took the relaxation's first steps, and DFT finished it. No distortion of lower symmetry was looked for, except any that an order of spins or orbitals brings, so the crystal may be unstable against one.", "The hull is built from a list of measured and predicted phases of these elements, in the same method. Most of those were relaxed by a learned potential and then loosely by DFT, which in a few left the potential's cell as it was.", "The states at the Fermi level are averaged over about 0.1 eV.", "A label such as Ce1 counts that element's sites, in the structure's order.", "The formation energy is relative to double hcp La, fcc Ce and diamond Ge.", "Our list of phases has no other structure of this formula, so none was compared.", "r²SCAN leaves the 4f electron of trivalent Ce at the Fermi level, which can make an insulator a metal. A partly filled 4f shell has several states in r²SCAN, and a calculation can end in one that is up to 0.1 eV per atom above the lowest.", "The moment on Ce is the spin alone, without the orbital moment, which opposes the spin and is usually larger."], "caution": "Some of these results are doubtful; see the notes after them.", "values": {"formation_energy_eV_per_atom": -0.539, "energy_above_hull_meV_per_atom": 25, "cohesive_energy_eV_per_atom": 4.48, "band_gap_eV": 0.0, "states_at_fermi_level_per_eV_per_atom": 1.21, "unenhanced_sommerfeld_coefficient_mJ_per_K2_per_mol_of_atoms": 2.85, "density_g_per_cm3": 7.45, "volume_Å3_per_atom": 27.42, "magnetic_order": "antiferromagnetic", "kind_of_order_is_decided_in_this_method": true, "net_moment_μB_per_formula_unit": 0.0, "dimensions_of_bonding": 3, "is_polar": false, "nearest_neighbours_Å": {"Ce–Ce": 2.79, "Ce–Ge": 3.09, "La–Ge": 3.19}, "neighbours": {"La": "5 Ge (2 at 3.19, 1 at 3.25 and 2 at 3.27 Å), 4 Ce (1 at 3.63, 2 at 3.80 and 1 at 4.01 Å) and 4 La (2 at 3.92 and 2 at 3.93 Å)", "Ce1": "8 Ce (2 at 2.79 and 6 at 3.47 to 3.53 Å, the nearest two 103° apart), 2 Ge at 3.15 Å and 2 La at 3.63 and 4.01 Å", "Ce2": "8 Ce (2 at 2.79 and 6 at 3.47 to 3.53 Å), 2 Ge at 3.09 and 3.24 Å and 2 La at 3.80 Å", "Ge": "4 Ce (1 at 3.09, 2 at 3.15 and 1 at 3.24 Å) and 5 La (2 at 3.19, 1 at 3.25 and 2 at 3.27 Å)"}, "lowest_mixture_of_other_formulas": [{"formula": "LaCeGe", "space_group": "I4/mmm", "share_of_atoms": 0.75, "formation_energy_eV_per_atom": -0.752, "structure_is_from": "Alexandria"}, {"formula": "Ce", "share_of_atoms": 0.25}], "energy_above_that_mixture_meV_per_atom": 25}, "structure": {"cell": {"a": 4.448, "b": 4.365, "c": 11.474, "beta": 100.09}, "sites": [["La", "2e", 0.2012, 0.25, 0.3941], ["Ce", "2e", 0.5049, 0.25, 0.12], ["Ce", "2e", 0.8853, 0.25, 0.8807], ["Ge", "2e", 0.3196, 0.25, 0.682]], "relaxed_in": "r²SCAN", "before_relaxation": {"source": "a calculated one from the Alexandria database", "space_group": "P2_1/m", "cell": {"a": 4.441, "b": 4.364, "c": 11.395, "beta": 100.33}, "sites": [["La", "2e", 0.2023, 0.25, 0.3935], ["Ce", "2e", 0.5089, 0.25, 0.1203], ["Ce", "2e", 0.8929, 0.25, 0.8801], ["Ge", "2e", 0.3209, 0.25, 0.681]]}}, "notes_on_the_results": {"notes": ["The relaxed crystal is itself among the listed phases, one from Alexandria.", "DFT often gives a metal weak moments that the real one lacks, so this one's may not be real."]}, "run_times": {"relaxation_and_ground_state": ["The learned potential PET-MAD, first guess at the structure, which DFT may not use (8 atoms): 9 s on 4 vCPUs (Intel Xeon).", "r²SCAN single point, 9 runs (8 atoms): from 18 s (48 k-points, spin-polarised) to 2.3 min (140 k-points, spin-polarised, light settings) on 4 vCPUs (Intel Xeon), summing to 10 min.", "r²SCAN single point, 25 runs (spin-polarised): from 19 s (16 atoms, 70 k-points, light settings) to 2.0 min (8 atoms, 480 k-points) on 16 vCPUs, summing to 19 min.", "r²SCAN relaxation, 4 runs (spin-polarised): from 68 s (16 atoms, 98 k-points, 6 steps) to 2.2 min (8 atoms, 210 k-points, 7 steps) on 16 vCPUs (Intel Xeon), summing to 7.5 min.", "r²SCAN single point (8 atoms, 140 k-points, spin-polarised, light settings): 3.2 min on 4 vCPUs (Intel Xeon).", "r²SCAN single point with band energies (16 atoms, 240 k-points, bands at 162 k-points, spin-polarised): 2.5 min on 16 vCPUs (Intel Xeon).", "Together these used 8.6 vCPU-hours."]}}